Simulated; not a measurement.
{"reaction": "[Ru(NH₃)₃(H₂O)₄]⁴⁺ + e⁻ ⇌ [Ru(NH₃)₃(H₂O)₃]³⁺ + H₂O", "what": "Reduction of Ru(IV) with 3 × ammonia, at a net charge of +4, to Ru(III), with no proton", "ligand": {"name": "ammonia", "as_a_neutral_molecule": "NH₃", "SMILES_without_its_movable_protons,_and_with_its_donors_numbered": "[NH3:1]"}, "about": "An equilibrium in water at 25 °C and infinite dilution, of the sort that decides what wet etches, cleans and polishes dissolve and keep in solution. A complex here has one central atom, and is given in its lowest form found, with whatever number of bound waters that has. Ions and ligands are crossed to fill series, so many of these species would really precipitate, polymerise or react further, or form too slowly to be seen, and none of that is considered.", "series": ["Reduction of M(IV) with 3 × ammonia, at a net charge of +4, to M(III), with no proton", "Reduction of Ru(IV) with 3 × L, at a net charge of +4, to Ru(III), with no proton", "Reduction of Ru(IV) with n × ammonia, at a net charge of +4, to Ru(III), with no proton", "Reduction of Ru(IV) with 3 × ammonia, at a net charge of q, to Ru(III), with no proton"], "method": {"solvent": "There are two models of the water, both inside a continuum. The fuller one gives each solute 12 explicit outer waters, beyond any that are bound to its centre. The other has no outer waters. The continuum has no hydrogen bonds, and hydrates small or highly charged ions too weakly, so without outer waters a reaction that neutralises charge is often too favourable by many powers of ten.", "structures": "The learned potential OrbMol-v2, with a cheap continuum and corrections from DFT, searched the number of bound waters, the donors, the protons' places, the shape and the conformation. The lowest forms were then relaxed in B3LYP-D4 by PySCF, in C-PCM water with SMD's radii, with def2-SVP on H to F, def2-TZVP on heavier atoms (less the main groups' f functions), and diffuse functions on N, chalcogens and halogens. They were ranked by their free energy in ωB97M-V, the main method, less 8 kJ/mol for each bound water, which is our estimate of its gain from outer waters. The lowest was given outer waters, as were any close second and any likely form with one or two more bound waters, which may last only among outer ones. The lowest of those was then taken, by that method and the potential's vibrations, or by DFT's own where those were in doubt. It's used in every method. The model with no outer waters uses the form from which that cluster was begun, which needn't be its own lowest. Except under its clusters, a species is described below as it is with no outer waters.", "outer_waters": "The learned potential searched about 250 arrangements of the outer waters on that form, and B3LYP-D4 relaxed the whole of the likeliest cluster in which the solute keeps its protons and ligands. Its vibrations are from one-sided differences of DFT's forces, less the potential's estimate of their anharmonic error. A solute X has the chemical potential of X(H₂O)₁₂, less that of (H₂O)₁₂ at a twelfth of the liquid's concentration. One minimum so stands for the liquid's many arrangements. Bound waters may come off as it relaxes, which leaves more than 12 outer ones, and those further ones are subtracted at water's own chemical potential. The solute's conformation isn't searched again among the waters, so it may keep an inner hydrogen bond that they would really open. A free ligand, or an ion with only water's ligands, usually has the mean of two or three independent searches. Any CCSD(T) value with outer waters is ωB97M-V's, plus what CCSD(T) changes in the reaction without them, in which each proton is for this counted as H₃O⁺ less H₂O. There is none if a species has another form among the waters.", "free_energies": "All methods share the terms for nuclear motion: a rigid rotor with B3LYP-D4's unscaled harmonic vibrations, from differences of its forces, with Grimme's free-rotor entropy for modes under about 100 cm⁻¹. Small imaginary wavenumbers, which waters' nearly free turns often give, count as real. The terms include the spin's multiplicity and the symmetry number, which for a complex and its clusters is that of its donors on the nearest ideal polyhedron, halved if it's chiral and its ligand isn't. A linear complex has the whole molecule's, if that is larger. Other forms, conformers and orbital degeneracy aren't counted. Solutes are at 1 mol/L, and water is the pure liquid.", "energies": "Final energies are single points by PySCF, in the def2-TZVPD basis with density fitting, in SMD's continuum of water at 25 °C, with SMD18's radii for Br and I and at least 2 Å for each metal. Elements past Kr have def2's scalar-relativistic core potentials, and there is no other relativity, no spin–orbit coupling and no counterpoise correction. The second continuum is C-PCM, with 1.2 times the van der Waals radii (1.32 Å for H, and at least 2.4 Å for metals) and no surface tensions. The values in a vacuum are on the same structures. There most ions with two or more negative charges don't bind their last electrons, which only the basis holds in. Open shells are unrestricted. Several fillings of the centre's open shell were tried where its levels lie close.", "water": "With outer waters, a water molecule's chemical potential is the step from (H₂O)₁₂ to (H₂O)₁₃, by the means of about 16 searches of each. Without them, it's that of one molecule in the continuum, at 55.34 mol/L.", "protons": "With outer waters, the proton's chemical potential is calculated, as the step from (H₂O)₁₂ to H⁺(H₂O)₁₂. Without them it isn't calculated: its hydration free energy is −1112.5 kJ/mol, which Tissandier and colleagues derived from measurements (as given by Kelly, Cramer and Truhlar, J. Phys. Chem. B 111, 408).", "electrons": "The electron is at the standard hydrogen electrode, with H₂ gas at 1 bar calculated in the same method.", "properties": "Charges, spins and Wiberg's bond orders are of ωB97M-V's orbitals in SMD, in intrinsic atomic orbitals that are built on the free atoms' Hartree–Fock orbitals. The frontier levels are that calculation's too, where the lowest empty one is often a diffuse state, and the dipole is about the centre of mass.", "tests": "Of 464 species that were searched again with twice the starts, 13 came out over 14 kJ/mol lower with outer waters, which is 2.5 powers of ten in a constant, and 13 as much higher. The largest fall was 25 kJ/mol. Of 925 searches of outer waters on ions that had several, 1 ended over 25 kJ/mol above their middle one, or the lower of two. Such a stray is left out, but wouldn't be noticed in a complex with a ligand, which nearly always has only one. In 189 reactions with no outer waters, ωB97M-V/def2-QZVPPD was 2.9 kJ/mol from the main method on average (4.2% of their free energies' mean size). In 189 reactions with no outer waters, ωB97M-V by Psi4 was 0.9 kJ/mol from the main method on average (1.3% of their free energies' mean size).", "runs": "The runs below include those on rival forms, whose warnings needn't apply to the forms that are used."}, "results": [{"model": "with 12 outer waters", "equation": "[Ru(NH₃)₃(H₂O)₄]⁴⁺ + e⁻ ⇌ [Ru(NH₃)₃(H₂O)₃]³⁺ + H₂O", "known_error": "Against 76 potentials that were measured, or follow from measured constants, ωB97M-V's values with 12 outer waters were 0.20 V off on average (34% of their mean size), with a mean error of +0.12. The other methods' average misses were: PBE0-D3(BJ) 0.19, r²SCAN-D4 0.31, CCSD(T) 0.08 (on 12). Between like-charged cases that differ only in the ion or the ligand, the 104 changes were off by 35% of their measured mean size, and 96% of the 83 of 0.2 V or more had the right sign. Within one oxidation state, the 46 changes were off by 14% of their measured mean size, and 100% of the 35 of 0.2 V or more had the right sign. The check of ωB97M-V, whose marks were 0.3 V, 50% and 85%, was passed. For the 5 with this ligand, the mean error was +0.09, with a standard deviation of 0.03. Too few have this case's charges or this ion to give an error for those.", "scatter": "Independent searches of one solute's outer waters scatter by about 6 kJ/mol, which here is a standard deviation of about 0.08 in the value.", "standard potential against the hydrogen electrode, in V": {"ωB97M-V": 2.25, "PBE0-D3(BJ)": 2.32, "r²SCAN-D4": 1.82}, "agreement": "The 3 methods agree in sign, and span 0.50, or 22% of ωB97M-V's value. They share the structures and the model of the water, whose errors aren't in that spread."}, {"model": "with no outer waters", "equation": "[Ru(NH₃)₃(H₂O)₄]⁴⁺ + e⁻ ⇌ [Ru(NH₃)₃(H₂O)₃]³⁺ + H₂O", "known_error": "Against 76 potentials that were measured, or follow from measured constants, ωB97M-V's values with no outer waters were 0.47 V off on average (83% of their mean size), with a mean error of +0.43. The other methods' average misses were: PBE0-D3(BJ) 0.36, r²SCAN-D4 0.27, LC-ωPBE-D3(BJ) 0.44, CCSD(T) 0.29 (on 12). Between like-charged cases that differ only in the ion or the ligand, the 104 changes were off by 29% of their measured mean size, and 99% of the 83 of 0.2 V or more had the right sign. Within one oxidation state, the 46 changes were off by 18% of their measured mean size, and 100% of the 35 of 0.2 V or more had the right sign. The check of ωB97M-V, whose marks were 0.3 V, 50% and 85%, was missed. For the 5 with this ligand, the mean error was +0.44, with a standard deviation of 0.12. Too few have this case's charges or this ion to give an error for those.", "standard potential against the hydrogen electrode, in V": {"ωB97M-V": 3.2, "PBE0-D3(BJ)": 3.03, "r²SCAN-D4": 2.64, "LC-ωPBE-D3(BJ)": 3.23}, "agreement": "The 4 methods agree in sign, and span 0.59, or 18% of ωB97M-V's value. They share the structures and the model of the water, whose errors aren't in that spread.", "in_another_continuum": {"ωB97M-V in C-PCM": 3.83}}], "free_energy's_parts_kJ_per_mol, with H₂ as the reductant": {"ωB97M-V energy in a vacuum": -510.8, "ωB97M-V SMD solvation": 1394.0, "the protons' cited hydration": -1112.5, "B3LYP-D4 nuclear motion, with spin and symmetry": -79.7, "total with no outer waters": -309.0, "ωB97M-V change to the model with outer waters": 92.2, "total with 12 outer waters": -216.8}, "species": [{"species": "[Ru(NH₃)₃(H₂O)₄]⁴⁺", "spin": "singlet", "spins_tried": ["triplet", "singlet"], "coordination_number": 7, "shape": "capped trigonal prismatic", "opposite_each_other": ["H₂O and H₂O", "H₂O and NH₃"], "bonds_to_the_centre": [{"donor": "NH₃", "B3LYP-D4_lengths_Å": [2.083, 2.088, 2.11], "ωB97M-V_bond_orders": [0.56, 0.65, 0.6]}, {"donor": "H₂O", "B3LYP-D4_lengths_Å": [2.044, 2.088, 2.103, 2.167], "ωB97M-V_bond_orders": [0.39, 0.4, 0.38, 0.3]}], "ωB97M-V_charges_e": {"Ru": 1.48, "NH₃, on average": 0.48, "H₂O, on average": 0.27}, "most_positive_proton": {"on": "O", "ωB97M-V_charge_e": 0.465, "B3LYP-D4_bond_length_Å": 0.976}, "ωB97M-V_levels_eV": {"highest filled": -12.043, "lowest empty": -1.982}, "ωB97M-V_dipole_D": 1.14, "ωB97M-V_SMD_solvation_energy_kJ_per_mol": -3305.2, "B3LYP-D4_zero_point_energy_kJ_per_mol": 604.1, "symmetry_number": 0.5, "searched": {"relaxations by the learned potential": 352, "constitutions ranked by DFT": 13, "forms that DFT began to relax": 12}, "other_forms": [{"form": "[Ru(NH₃)₃(H₂O)₃]⁴⁺", "spin": "triplet", "shape": "octahedral", "donors": {"NH₃": 3, "H₂O": 3}, "free_energy_above_it_with_no_outer_waters_kJ_per_mol": {"ωB97M-V": -20.1, "PBE0-D3(BJ)": -42.5, "r²SCAN-D4": -41.6, "LC-ωPBE-D3(BJ)": -49.4}}, {"form": "[Ru(NH₃)₃(H₂O)₄]⁴⁺", "spin": "singlet", "shape": "capped trigonal prismatic", "donors": {"NH₃": 3, "H₂O": 4}, "free_energy_above_it_with_no_outer_waters_kJ_per_mol": {"ωB97M-V": 1.6, "PBE0-D3(BJ)": 1.7, "r²SCAN-D4": 1.5, "LC-ωPBE-D3(BJ)": 1.6}}], "B3LYP-D4_harmonic_wavenumbers_cm⁻¹": "46 90 144 178 208 218 236 258 272 294 303 314 317 326 342 357 373 395 402 408 423 452 470 487 512 685 715 731 793 818 830 856 871 893 905 924 956 966 1032 1344 1359 1397 1568 1573 1584 1598 1601 1602 1605 1633 1643 1660 3405 3410 3415 3517 3518 3518 3522 3525 3528 3657 3665 3671 3693 3728 3745 3756 3767", "B3LYP-D4_atoms_Å": "Ru 0.000 0.000 0.000; N 1.452 -0.961 -1.144; H 2.244 -0.320 -1.275; H 1.816 -1.803 -0.681; H 1.126 -1.231 -2.080; N -0.910 -1.829 -0.529; H -1.105 -1.933 -1.532; H -0.293 -2.603 -0.257; H -1.786 -1.963 -0.010; N -1.818 0.430 -0.933; H -1.834 0.154 -1.923; H -2.620 0.000 -0.456; H -1.946 1.446 -0.879; O -1.151 1.249 1.346; O 0.046 -1.208 1.703; O 1.632 0.843 0.898; O 0.487 1.468 -1.424; H -0.616 1.818 1.928; H -1.766 0.769 1.932; H 0.107 -0.693 2.531; H 0.784 -1.849 1.728; H 1.610 1.106 1.837; H 2.218 1.448 0.405; H 0.173 2.371 -1.225; H 0.314 1.308 -2.371", "forms_compared_with_outer_waters": {"about": "Each is from its own search, and as DFT left it. Their free energies are by ωB97M-V and the learned potential's vibrations, and are unsure by about 10 kJ/mol. ", "forms": [{"form": "[Ru(NH₃)₃(H₂O)₄]⁴⁺", "spin": "singlet", "shape": "capped trigonal prismatic", "donors": {"NH₃": 3, "H₂O": 4}, "free_energy_kJ_per_mol": 0}, {"form": "[Ru(NH₃)₃(H₂O)₃]⁴⁺", "spin": "triplet", "shape": "octahedral", "donors": {"NH₃": 3, "H₂O": 3}, "free_energy_kJ_per_mol": 1}]}, "its_clusters_with_outer_waters": [{"hydrogen_bonds_given_to_the_outer_waters": 14, "hydrogen_bonds_taken_from_them": 0, "ωB97M-V_charge_on_them_e": 0.98, "B3LYP-D4_bonds_to_the_centre_Å": {"NH₃": [2.088, 2.094, 2.116], "H₂O": [2.042, 2.083, 2.101, 2.163]}, "ωB97M-V_chemical_potential_less_that_with_no_outer_waters_kJ_per_mol": -123.9}], "the_first_cluster's_B3LYP-D4_atoms_Å": "Ru 0.000 0.000 0.000; N 1.545 -0.827 -1.135; H 2.277 -0.120 -1.269; H 1.984 -1.638 -0.687; H 1.197 -1.118 -2.062; N -0.726 -1.917 -0.526; H -0.817 -2.013 -1.549; H -0.066 -2.633 -0.197; H -1.633 -2.088 -0.062; N -1.869 0.227 -0.918; H -1.895 -0.092 -1.891; H -2.584 -0.278 -0.367; H -2.094 1.223 -0.900; O -1.282 1.101 1.350; O 0.184 -1.161 1.720; O 1.430 1.170 0.871; O 0.339 1.456 -1.476; H -0.926 1.968 1.646; H -1.592 0.591 2.145; H 0.613 -0.649 2.460; H 0.688 -2.031 1.606; H 1.574 1.031 1.853; H 2.300 1.307 0.387; H -0.045 2.351 -1.223; H 0.023 1.278 -2.412; O -2.359 -0.411 3.278; H -1.739 -0.935 3.811; H -2.967 -0.003 3.915; O -3.235 -1.567 0.880; H -3.054 -1.246 1.790; H -4.110 -1.979 0.904; O 3.591 1.364 -0.580; H 4.440 1.168 -0.152; H 3.719 2.216 -1.027; O 3.868 -2.791 0.438; H 4.118 -3.004 -0.475; H 4.064 -1.845 0.533; O -0.716 1.159 -3.880; H -0.232 1.576 -4.610; H -1.459 1.776 -3.651; O -0.591 3.691 1.998; H 0.279 4.113 2.090; H -1.234 4.353 2.302; O -2.581 2.806 -2.805; H -2.057 3.254 -2.106; H -3.017 3.517 -3.298; O -0.227 -1.542 -3.364; H -0.199 -2.117 -4.142; H -0.479 -0.652 -3.693; O 1.397 0.494 3.394; H 0.823 1.117 3.922; H 2.169 0.273 3.936; O -0.292 2.215 4.537; H 0.071 2.807 5.214; H -0.458 2.788 3.762; O -0.773 3.745 -0.829; H -0.282 4.533 -1.111; H -0.786 3.779 0.154; O 1.328 -3.409 1.172; H 1.302 -4.120 1.830; H 2.281 -3.268 0.941"}, {"species": "[Ru(NH₃)₃(H₂O)₃]³⁺", "spin": "doublet", "spins_tried": ["doublet"], "ωB97M-V_⟨S²⟩": 0.754, "coordination_number": 6, "shape": "octahedral", "opposite_each_other": ["H₂O and NH₃", "H₂O and NH₃", "H₂O and NH₃"], "bonds_to_the_centre": [{"donor": "NH₃", "B3LYP-D4_lengths_Å": [2.071, 2.074, 2.074], "ωB97M-V_bond_orders": [0.5, 0.49, 0.49]}, {"donor": "H₂O", "B3LYP-D4_lengths_Å": [2.08, 2.104, 2.116], "ωB97M-V_bond_orders": [0.33, 0.31, 0.3]}], "ωB97M-V_charges_e": {"Ru": 1.33, "NH₃, on average": 0.34, "H₂O, on average": 0.21}, "ωB97M-V_spin_on_the_centre": 0.99, "most_positive_proton": {"on": "O", "ωB97M-V_charge_e": 0.452, "B3LYP-D4_bond_length_Å": 0.974}, "ωB97M-V_levels_eV": {"highest filled": -10.303, "lowest empty": -1.591}, "ωB97M-V_dipole_D": 3.96, "ωB97M-V_SMD_solvation_energy_kJ_per_mol": -1880.4, "B3LYP-D4_zero_point_energy_kJ_per_mol": 515.1, "symmetry_number": 3, "searched": {"relaxations by the learned potential": 528, "constitutions ranked by DFT": 8, "forms that DFT began to relax": 14}, "B3LYP-D4_harmonic_wavenumbers_cm⁻¹": "54i 88 114 126 135 152 174 176 192 203 204 220 227 259 262 360 379 408 475 487 494 499 510 553 725 746 749 768 786 810 826 830 870 1322 1326 1346 1571 1576 1578 1582 1585 1596 1599 1616 1646 3419 3420 3424 3517 3519 3522 3527 3527 3527 3706 3715 3720 3784 3790 3794", "B3LYP-D4_atoms_Å": "Ru 0.000 0.000 0.000; N 0.959 1.759 0.536; H 0.789 1.970 1.527; H 1.978 1.720 0.423; H 0.631 2.570 0.000; N 0.487 0.378 -1.977; H 0.513 -0.498 -2.512; H 1.404 0.821 -2.104; H -0.205 0.980 -2.437; N 1.755 -1.055 0.329; H 1.841 -1.360 1.305; H 2.607 -0.527 0.107; H 1.785 -1.905 -0.246; O -0.943 -1.762 -0.577; O -1.828 1.016 -0.323; O -0.550 -0.400 1.991; H 0.105 -0.255 2.697; H -1.794 1.893 -0.743; H -1.022 -2.472 0.085; H -1.387 -0.015 2.305; H -1.806 -1.681 -1.019; H -2.406 1.112 0.454", "its_clusters_with_outer_waters": [{"hydrogen_bonds_given_to_the_outer_waters": 12, "hydrogen_bonds_taken_from_them": 0, "ωB97M-V_charge_on_them_e": 0.7, "B3LYP-D4_bonds_to_the_centre_Å": {"NH₃": [2.083, 2.084, 2.09], "H₂O": [2.046, 2.074, 2.138]}, "ωB97M-V_chemical_potential_less_that_with_no_outer_waters_kJ_per_mol": -47.8}], "the_first_cluster's_B3LYP-D4_atoms_Å": "Ru 0.000 0.000 0.000; N 1.011 1.773 -0.420; H 1.046 2.370 0.412; H 1.980 1.596 -0.718; H 0.542 2.310 -1.160; N 0.802 -0.750 -1.770; H 0.744 -1.771 -1.792; H 1.801 -0.498 -1.840; H 0.345 -0.397 -2.622; N 1.670 -0.731 1.022; H 1.465 -0.824 2.025; H 2.488 -0.122 0.943; H 1.964 -1.650 0.678; O -1.004 -1.755 0.310; O -1.741 0.694 -1.030; O -0.714 0.813 1.769; H -0.457 0.292 2.588; H -1.546 1.454 -1.641; H -0.558 -2.560 0.721; H -1.692 0.977 1.758; H -1.959 -1.735 0.579; H -2.429 0.988 -0.390; O -3.312 1.032 1.179; H -3.627 0.099 1.228; H -4.040 1.599 1.474; O -0.120 0.503 -4.391; H 0.615 0.625 -5.013; H -0.843 0.143 -4.929; O 0.020 -3.330 4.060; H -0.807 -3.669 4.439; H 0.721 -3.692 4.627; O -3.603 -1.685 1.080; H -3.778 -2.175 1.900; H -4.222 -2.053 0.428; O 0.197 -3.821 1.347; H 0.188 -3.712 2.327; H -0.287 -4.662 1.157; O 0.788 0.624 6.161; H 0.145 1.316 6.379; H 1.647 1.075 6.186; O 3.511 0.398 -1.461; H 4.079 0.666 -2.198; H 3.962 -0.381 -1.051; O -0.817 2.544 -2.713; H -0.571 1.915 -3.434; H -1.368 3.226 -3.125; O 0.293 -0.578 3.727; H 0.124 -1.531 3.901; H 0.463 -0.154 4.600; O 2.443 -3.602 -0.220; H 2.065 -3.625 -1.112; H 1.673 -3.735 0.384; O 4.608 -1.860 -0.338; H 4.963 -1.726 0.554; H 3.858 -2.489 -0.223; O -1.150 -6.140 0.801; H -0.648 -6.741 0.228; H -1.979 -5.983 0.321"}], "run_times": ["a search by a learned potential (OrbMol-v2, with a cheap continuum), with single points and forces by B3LYP-D4 in C-PCM water in PySCF, 3 runs (22 to 25 atoms): 294 to 506 s each on 8 vCPUs (AMD EPYC).", "relaxation of the likeliest forms by B3LYP-D4 in C-PCM water, in PySCF, 4 runs (22 to 25 atoms): 459 to 1,729 s each on 8 vCPUs (AMD EPYC, Intel Xeon).", "a search by a learned potential (OrbMol-v2, with a cheap continuum), with single points by B3LYP-D4 in C-PCM water in PySCF, 3 runs (3 to 22 atoms): 18 to 390 s each on 8 vCPUs (AMD EPYC, Intel Xeon).", "relaxation of the likeliest forms by B3LYP-D4 in C-PCM water, in PySCF (3 atoms): 17 s on 4 vCPUs (AMD EPYC).", "vibrations by B3LYP-D4 in C-PCM water, in PySCF, 2 runs (2 to 3 atoms): 5 to 7 s each on 4 vCPUs (AMD EPYC).", "def2-TZVPD single points in PySCF, in four functionals in SMD water, and in ωB97M-V also in C-PCM and a vacuum, 9 runs (2 to 25 atoms): 5 to 889 s each on 4 vCPUs (AMD EPYC, Intel Xeon).", "vibrations by B3LYP-D4 in C-PCM water, in PySCF, 4 runs (22 to 25 atoms): 467 to 605 s each on 16 vCPUs (AMD EPYC, Intel Xeon).", "a search of outer waters by a learned potential (OrbMol-v2, with a cheap continuum), 3 runs (58 to 61 atoms): 738 to 1,194 s each on 32 vCPUs (AMD EPYC, Intel Xeon).", "relaxation with outer waters by B3LYP-D4 in C-PCM water, in PySCF, 3 runs (58 to 61 atoms): 1,460 to 3,033 s each on 16 vCPUs (AMD EPYC, Intel Xeon).", "def2-TZVPD single points in PySCF, in three functionals in SMD water, 2 runs (58 atoms): 1,635 to 1,907 s each on 16 vCPUs (AMD EPYC).", "def2-TZVPD single points in PySCF, in three functionals in SMD water (61 atoms): 1,227 s on 32 vCPUs (Intel Xeon).", "vibrations with outer waters by B3LYP-D4 in C-PCM water, in PySCF, 6 runs (58 to 61 atoms): 1,881 to 2,192 s each on 32 vCPUs (AMD EPYC, Intel Xeon).", "relaxation by B3LYP-D4 in C-PCM water, in PySCF (2 atoms): 17 s on 4 vCPUs (AMD EPYC)."]}